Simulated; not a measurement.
{"formula": "Ba8Bi5Te", "space_group": "I-4", "property": "Bader charges", "method": {"name": "r²SCAN+rVV10, with Bader's analysis of the density", "program": "our DFT code", "known_error": "In our tests on over 100 crystals, our DFT code's and VASP's mean charges of an element differed by 0.01 e in the median, and by about 0.3 e at most, in perchlorates, where our DFT code's match a calculation with all the electrons."}, "notes": ["A Bader charge is not an oxidation state: in a salt it's usually smaller, and in an alloy it also counts how the atoms share the space.", "Our own script averages the atoms' charges, and gives any maximum of the density on a bond between two like atoms of a non-metal or metalloid to those atoms.", "Electrons between the atoms, as in an electride, count as an atom's unless the density has a maximum there.", "The values leave out spin–orbit coupling."], "caution": "The crystal's structure or ground state is in some doubt; see the notes after the results.", "structure": {"cell": {"a": 10.57, "c": 10.569}, "sites": [["Ba", "8g", 0.0722, 0.1776, 0.3018], ["Ba", "8g", 0.0729, 0.3219, 0.9453], ["Bi", "2a", 0, 0, 0], ["Bi", "8g", 0.1264, 0.2497, 0.6234], ["Te", "2c", 0, 0.5, 0.25]], "relaxed_in": "r²SCAN+rVV10", "starting_structure": "a calculated one from the Alexandria database"}, "values": {"mean_charges_e": {"Ba": 1.25, "Bi": -1.71, "Te": -1.45}, "mean_basin_volumes_Å3": {"Ba": 31.2, "Bi": 57.5, "Te": 53.6}}, "ground_state": {"method": "r²SCAN+rVV10", "program": "our DFT code", "energy_above_hull_meV_per_atom": 11, "magnetic_order": "none"}, "notes_on_the_results": {"notes": ["The remaining notes are on the crystal's structure and ground state.", "The ground state's Fermi level lies about 0.3 eV below a gap of about 1.1 eV, with 1 hole between them for every 14 atoms.", "Spin–orbit coupling takes the ground state's density of states at the Fermi level from 0.67 to 0.33 per eV per atom. So large a change may come from a sharp peak, and is then unreliable."]}, "run_times": {"this_property": ["Our DFT code, r²SCAN+rVV10 single point with Bader charges (14 atoms, 192 k-points): 40 s on 16 vCPUs (AMD EPYC)."]}}